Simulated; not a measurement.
{"material": "amorphous Zn₅₁Ga₂₅Al₁₂In₁₂ oxide", "family": "amorphous oxide semiconductors", "design": {"base": "Zn", "second": "Ga", "second_percent": 25, "third": "Al", "third_percent": 12, "fourth": "In", "fourth_percent": 12}, "nominal_atomic_percent": {"Al": 5.35, "Ga": 11.14, "In": 5.35, "O": 55.46, "Zn": 22.72}, "method": "The learned potential PET-MAD-S 1.6 cooled 6 melts of about 101 atoms (starting temperature 2800 to 3300 K) at 61 to 72 K/ps, with its pressure corrected to DFT's, to 45% of their starting temperature, and then to 300 K in a few ps. r²SCAN+rVV10 then relaxed each glass's atoms and volume at 0 K. Springs kept the hot anions from pairing. So fast a quench leaves more disorder than a real glass has, and the composition may really crystallise or unmix. VASP then calculated the cells in r²SCAN+rVV10 at one k-point, without spin. A cell counts as relaxed if no force is over 0.15 eV/Å. A learned potential proposes how the ions follow a strain or a field, and directions in which it slides are pinned. That can leave one cell's modulus a fifth too high. The moduli are Voigt's averages, an upper bound. Neighbours are counted within 1.32 times the cation's usual distance to its three nearest anions, and their means are over the cations. The mean bond length averages each kind of bond's median. The formation energy is from the elements' crystals and molecules, whose runs had their own cutoff and k-meshes, with no correction. The electrons' responses are plain r²SCAN's. ε∞ is from our DFT code, by perturbation theory on a 3×3×3 mesh, with the cells as VASP had relaxed them. The ions' part of κ is VASP's, with Born charges from a finite field at one k-point. The spectrum is VASP's, of independent electrons on a 3×3×3 mesh, with the empty bands raised by HSE06's shift. Tauc's line is fitted where α is 30,000 to 200,000 per cm, and no gap is given where it ends well below the cells' lowest transitions. The index is at 633 nm, from our DFT code's ε∞, with that spectrum's dispersion.", "check_against_measurements": {"summary": "Against measurements on dense films and bulk glasses of oxides and oxynitrides, this method's mean error, and its root-mean-square error in a change, were: density 1% low and 5% (45 cases); Young's modulus 18% low and 21% (29 cases); index 1% high and 3% (34 cases); dielectric constant κ 3% low and 37% (76 cases); Tauc gap 13% low and 23% (31 cases, and 1 with no value). Over amorphous materials of all sorts, they were 1% high and 2% for 50 bond lengths, and 1% high and 13% for 53 coordination numbers. No formation energy or thermal conductivity was compared. Those cases had ε∞ from VASP's finite field at one k-point, so the index and κ with our DFT code's ε∞ haven't been compared with measurements.", "properties": {"density": {"bar": "met", "least_change_taken_as_resolved": "12%"}, "Young's modulus": {"bar": "missed, with an error in a change of 21% (23% among films), against a bar of 11% and 64% for predicting no change", "least_change_taken_as_resolved": "26%"}, "refractive index": {"bar": "missed, with an error in a change of 4.1% among films, against a bar of 3.5% and 19% for predicting no change", "least_change_taken_as_resolved": "7%"}, "dielectric constant κ": {"bar": "missed, with an error in a change of 37% (45% among films), against a bar of 15% and 90% for predicting no change", "least_change_taken_as_resolved": "57%"}, "mean bond length": {"bar": "missed, with an error in a change of 2.7% among films, against a bar of 2% and 22% for predicting no change", "least_change_taken_as_resolved": "4%"}, "mean coordination number": {"bar": "missed, with an error in a change of 13% (15% among films), against a bar of 10% and 69% for predicting no change", "least_change_taken_as_resolved": "17%"}}}, "density_g_per_cm3": {"mean": 5.328, "standard_error": 0.023, "cells": 6}, "youngs_modulus_gpa": {"mean": 100.032, "standard_error": 2.993, "cells": 6}, "refractive_index": {"mean": 1.988, "standard_error": 0.006, "cells": 4}, "static_dielectric_constant": {"mean": 12.57, "standard_error": 0.636, "cells": 4}, "mean_coordination": {"mean": 4.461, "standard_error": 0.018, "cells": 6}, "mean_bond_length_angstrom": {"mean": 1.966, "standard_error": 0.003, "cells": 6}, "formation_energy_ev_per_atom": {"mean": -1.924, "standard_error": 0.01, "cells": 6}, "reuss_lower_bound_on_youngs_modulus_gpa": 94.252, "neighbours": {"Al": {"O": {"number": 4.281, "median_distance_angstrom": 1.78}}, "Ga": {"O": {"number": 4.299, "median_distance_angstrom": 1.87}}, "In": {"O": {"number": 5.606, "median_distance_angstrom": 2.16}}, "O": {"Al": {"number": 0.409, "median_distance_angstrom": 1.78}, "Ga": {"number": 0.86, "median_distance_angstrom": 1.87}, "In": {"number": 0.552, "median_distance_angstrom": 2.16}, "Zn": {"number": 1.761, "median_distance_angstrom": 1.995}}, "Zn": {"O": {"number": 4.307, "median_distance_angstrom": 1.995}}}, "notes_on_the_results": {"remarks": ["HSE06's highest filled and lowest empty levels at Γ, which may be a defect's, lie 2.72, 3.05, 3.09, 2.88 eV apart in the cells. It puts the six levels on each side of the gap 1.26 eV further apart, on average, than r²SCAN does.", "No Tauc gap is given, since the fitted line ends below the cells' lowest transitions.", "The cells' own indices are 2.001, 1.993, 1.974, 1.985, and those cells' mean density is 5.340 g/cm³."]}, "run_times": ["r²SCAN response to a field in our DFT code, 4 runs (101 atoms): 26 to 28 s each on one H100."]}